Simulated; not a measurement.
{"formula": "Cs4AgAuBr2", "space_group": "I4/mmm", "property": "spin–orbit splittings at the band edges", "method": {"name": "r²SCAN with spin–orbit coupling", "program": "dft", "known_error": "In our tests on 11 semiconductors with no atom heavier than tellurium, r²SCAN's split-off energies were typically 5% under the measured ones (in Carrier and Wei, arXiv:cond-mat/0403409), while its gaps are usually too narrow, and its spin splittings have had only one test against measurement (Sakano et al., arXiv:1205.3005)."}, "notes": ["The bands, and so the gap, were made self-consistent with spin–orbit coupling, with no atom moved.", "The crystal has an inversion, which with time reversal keeps every level twofold, so no band's spins are split.", "Coordinates of k are in the reciprocal axes of the conventional cell.", "The remaining notes are on the crystal's structure and ground state.", "r²SCAN+rVV10 puts Cu's and Ag's filled d levels too high, so such a compound's gap is typically 0.6 to 1.1 eV too narrow, and can close."], "structure": {"cell": {"a": 7.244, "c": 14.488}, "sites": [["Cs", "4c", 0, 0.5, 0], ["Cs", "4e", 0, 0, 0.2555], ["Ag", "2a", 0, 0, 0], ["Au", "2b", 0, 0, 0.5], ["Br", "4d", 0, 0.5, 0.25]], "relaxed_in": "r²SCAN+rVV10", "starting_structure": "a calculated one from the Alexandria database"}, "values": {"r²SCAN_gap_without_the_coupling_eV": 1.67, "r²SCAN_gap_with_the_coupling_eV": 1.57, "valence_top_at": "zone-boundary point k = (0.5, 0.5, 0)", "conduction_bottom_at": "zone-boundary point k = (0.5, 0.5, 0)", "valence_spin_splitting_meV": 0, "valence_spin_splitting_coefficient_α_eV_Å": 0, "conduction_spin_splitting_meV": 0, "conduction_spin_splitting_coefficient_α_eV_Å": 0}, "ground_state": {"method": "r²SCAN+rVV10", "program": "dft", "energy_above_hull_meV_per_atom": 115, "magnetic_order": "none"}, "notes_on_the_results": {"notes": ["Without the coupling, neither edge is a threefold level that lies clear of the other bands, so no split-off energy is given.", "The remaining notes are on the crystal's structure and ground state.", "The crystal's relaxation began in space group Fmmm with 8 atoms in the primitive cell, and ended within 0.03 Å of the higher symmetry of space group I4/mmm."]}, "run_times": {"this_property": ["r²SCAN single point, 2 runs (8 atoms): 7 s (32 k-points) and 15 s (5×5×5 k-mesh) on 4 vCPUs (Intel Xeon).", "r²SCAN single point with band energies, 4 runs (8 atoms, 32 k-points): from 10 s (bands at 6 k-points) to 28 s (bands at 41 k-points) on 4 vCPUs (Intel Xeon), summing to 79 s.", "r²SCAN+SOC single point with band energies (8 atoms, 32 k-points, with a search for the band edges over many further k-points): 8 s on 16 vCPUs (AMD EPYC).", "Together these used 8.9 vCPU-minutes."]}}